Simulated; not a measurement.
{"formula": "Sr2ZnMoO6", "space_group": "P2_1/c", "property": "band gap under pressure", "method": {"name": "r²SCAN, from cells of slightly less and more volume with the shape and atoms relaxed, at 0 K", "program": "dft", "known_error": "In our tests of r²SCAN on nine mostly stiff crystals without moments, the gap's dE/d ln V was on average 1.0 eV from the measured one and its dE/dP 7 meV per GPa, though a soft crystal's error per GPa can be many times that."}, "notes": ["The remaining notes are on the crystal's structure and ground state.", "The gap in r²SCAN is typically 20 to 30% too narrow, by our tests."], "values": {"gap_slope_with_pressure_meV_per_GPa": -14.2, "gap_slope_with_log_volume_eV": 2.11, "least_direct_gap_slope_with_log_volume_eV": 1.87, "hydrostatic_bulk_modulus_GPa": 149}, "structure": {"cell": {"a": 5.616, "b": 5.594, "c": 9.694, "beta": 125.34}, "sites": [["Sr", "4e", 0.2524, 0.0174, 0.7495], ["Zn", "2a", 0, 0, 0], ["Mo", "2d", 0.5, 0, 0.5], ["O", "4e", 0.2082, 0.0061, 0.2608], ["O", "4e", 0.2661, 0.7172, 0.027], ["O", "4e", 0.3119, 0.2371, 0.0274]], "relaxed_in": "r²SCAN", "starting_structure": "a calculated one from the Alexandria database"}, "ground_state": {"method": "r²SCAN", "program": "dft", "energy_above_hull_meV_per_atom": 2, "band_gap_eV": 2.53, "magnetic_order": "none"}, "notes_on_the_results": {"notes": ["With 2% less and more volume (steps of 0.02 in ln V), and the shape and atoms relaxed, the pressure changes by +3.12 and −2.84 GPa, which is a bulk modulus of 149 GPa. Each 1% of volume changes a by 0.29%, b by 0.37% and c by 0.32%, and the angles too.", "The r²SCAN gap changes by −43 meV when squeezed and by +41 meV when stretched, so dE/d ln V is 2.11 eV and dE/dP is −14.2 meV per GPa.", "The least direct gap changes by −39 meV when squeezed and by +36 meV when stretched, so its dE/d ln V is 1.87 eV and its dE/dP is −12.6 meV per GPa."]}, "run_times": {"this_property": ["r²SCAN relaxation in a fixed cell, 9 runs (20 atoms, 150 k-points): from 16 s to 37 s (both of those: 2 steps) on 16 vCPUs (Intel Xeon), summing to 3.2 min.", "r²SCAN single point with band energies, 3 runs (20 atoms, 36 k-points): from 7 s (bands at 47 k-points) to 11 s (bands at 59 k-points) on 16 vCPUs (Intel Xeon), summing to 29 s.", "Together these used 59 vCPU-minutes."]}}